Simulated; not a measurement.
{"material": "amorphous Ge₁₄As₁₂Se₇₄", "family": "selector and phase-change alloys", "design": {"base": "Se", "second": "Ge", "second_percent": 14, "third": "As", "third_percent": 12, "fourth": null, "fourth_percent": 0}, "nominal_atomic_percent": {"As": 12.0, "Ge": 14.0, "Se": 74.0}, "method": "One cell of this glass, which learned potentials quenched from the melt and DFT then relaxed. One cell's values scatter about the glass's. The melts were cooled under a load, which was chosen to bring six trial glasses near their measured densities. So fast a quench leaves more disorder than a real glass has, and the composition may really crystallise or unmix. VASP then calculated the cells in r²SCAN+rVV10 at one k-point, without spin. A cell counts as relaxed if no force is over 0.15 eV/Å. A learned potential proposes how the ions follow a strain or a field, and directions in which it slides are pinned. That can leave one cell's modulus a fifth too high. The moduli are Voigt's averages, an upper bound. Neighbours are counted within 0.4 Å of the sum of their covalent radii but not across four-membered rings, and their means are over the atoms. The mean bond length averages each kind of bond's median. The formation energy is from the elements' crystals and molecules, whose runs had their own cutoff and k-meshes, with no correction. The electrons' responses are plain r²SCAN's. The spectrum is of independent electrons on a finer mesh, with the empty bands raised by HSE06's shift. Tauc's line is fitted where α is 100,000 to 400,000 per cm. The index is at 1550 nm, from that spectrum alone. The index leaves out the defects' absorption, below the Tauc gap or under 0.25 eV in r²SCAN. A nearly gapless cell's index can be a fifth from the others'.", "check_against_measurements": {"summary": "Against measurements on chalcogenide films and glasses, this method's mean error, and its root-mean-square error in a change, were: density 3% low and 4% (32 cases, and 1 with no value); Young's modulus 14% low and 20% (32 cases); index 7% high and 11% (18 cases); dielectric constant κ 4% high and 24% (8 cases, and 2 with no value); Tauc gap 22% low and 29% (27 cases). Over amorphous materials of all sorts, they were 1% high and 2% for 50 bond lengths, and 1% high and 13% for 53 coordination numbers. Between like materials the Tauc gap did no better than predicting no change. There were too few cases to judge dielectric constant κ. No formation energy or thermal conductivity was compared.", "properties": {"density": {"bar": "met", "least_change_taken_as_resolved": "10%"}, "Young's modulus": {"bar": "missed, with an error in a change of 20%, against a bar of 13% and 44% for predicting no change", "least_change_taken_as_resolved": "22%"}, "refractive index": {"bar": "missed, with an error in a change of 11%, against a bar of 3.5% and 22% for predicting no change", "least_change_taken_as_resolved": "13%"}, "mean bond length": {"bar": "missed, with an error in a change of 2.7% among films, against a bar of 2% and 22% for predicting no change", "least_change_taken_as_resolved": "4%"}, "mean coordination number": {"bar": "missed, with an error in a change of 13% (15% among films), against a bar of 10% and 69% for predicting no change", "least_change_taken_as_resolved": "17%"}}, "failed": {"Tauc gap, between like materials": "an error in a change of 29%, against a bar of 9% and 24% for predicting no change"}}, "atoms_in_the_cell": {"As": 12, "Ge": 14, "Se": 74}, "density_g_per_cm3": 4.037, "youngs_modulus_gpa": 11.299, "mean_coordination": 2.4, "mean_bond_length_angstrom": 2.384, "formation_energy_ev_per_atom": -0.081, "static_dielectric_constant": 7.251, "refractive_index": 2.427, "tauc_gap_ev": 1.804, "bulk_modulus_gpa": 9.617, "shear_modulus_gpa": 4.332, "electronic_dielectric_constant": 5.865, "hse06_gap_between_levels_at_gamma_ev": 2.025, "failures": [], "structure_from_the_learned_potential": {"cubic_cell_side_angstrom": 14.624, "positions_angstrom": {"As": [[4.457, 10.013, 6.868], [14.405, 3.307, 4.005], [9.498, 0.513, 8.507], [0.007, 10.24, 3.779], [11.042, 13.006, 13.27], [7.079, 9.52, 11.179], [6.743, 4.165, 12.176], [12.763, 4.507, 7.074], [4.317, 1.917, 5.663], [7.765, 8.123, 6.082], [14.44, 5.099, 12.687], [12.944, 8.19, 1.49]], "Ge": [[9.007, 3.252, 0.686], [6.438, 4.955, 0.712], [1.576, 5.95, 5.678], [5.609, 9.563, 13.971], [14.585, 12.071, 12.474], [1.857, 12.602, 9.539], [10.174, 9.292, 3.67], [11.389, 1.324, 0.736], [14.206, 0.549, 13.615], [1.935, 5.598, 9.171], [4.876, 6.477, 7.154], [11.675, 12.264, 5.395], [4.32, 13.485, 8.107], [10.229, 3.802, 8.807]], "Se": [[12.245, 3.974, 4.817], [3.689, 4.339, 2.703], [5.394, 2.376, 11.241], [3.737, 13.761, 10.395], [9.661, 10.942, 5.259], [6.391, 13.909, 14.591], [8.871, 6.479, 10.561], [12.972, 5.766, 1.247], [5.068, 5.349, 13.445], [2.202, 9.516, 0.539], [14.455, 13.398, 10.465], [6.016, 10.622, 1.43], [2.18, 11.392, 3.59], [1.868, 10.259, 9.887], [5.845, 11.663, 7.895], [6.822, 0.174, 3.532], [8.884, 14.298, 6.305], [6.752, 2.61, 0.728], [10.135, 2.165, 13.536], [12.54, 11.94, 7.578], [12.267, 0.166, 12.23], [3.96, 4.633, 8.341], [10.971, 14.534, 5.254], [7.507, 8.346, 13.239], [8.217, 2.553, 8.577], [1.825, 5.386, 1.892], [13.255, 12.206, 3.625], [13.051, 9.693, 7.179], [3.63, 7.017, 5.216], [10.21, 10.355, 1.549], [0.781, 7.025, 7.662], [12.481, 11.071, 12.911], [3.759, 8.039, 14.255], [13.65, 2.088, 0.688], [14.326, 0.946, 4.523], [12.309, 5.699, 13.613], [10.244, 4.656, 11.062], [10.801, 8.41, 0.406], [6.213, 2.319, 4.208], [5.512, 5.866, 2.674], [5.034, 8.369, 8.559], [5.957, 9.357, 5.063], [1.001, 1.475, 11.986], [0.491, 9.914, 6.118], [10.602, 5.596, 7.329], [6.751, 5.51, 10.171], [1.274, 3.611, 5.887], [9.143, 10.749, 11.454], [8.734, 5.605, 0.539], [1.634, 0.658, 3.189], [11.271, 13.596, 0.989], [12.054, 2.439, 8.209], [9.176, 11.863, 9.426], [13.48, 4.354, 10.604], [0.451, 7.336, 12.096], [5.606, 0.669, 7.271], [3.119, 9.448, 2.747], [7.917, 13.864, 9.801], [7.685, 12.045, 0.628], [7.009, 5.817, 6.403], [2.338, 2.881, 13.305], [2.138, 13.1, 7.243], [0.553, 13.21, 14.477], [4.325, 1.654, 13.182], [1.853, 10.647, 12.202], [8.576, 7.54, 3.894], [2.534, 6.794, 11.156], [5.363, 10.974, 12.083], [5.177, 14.197, 1.947], [3.391, 14.585, 4.568], [12.286, 8.203, 3.847], [10.299, 2.437, 2.509], [0.504, 6.554, 3.62], [0.816, 3.553, 9.583]]}}, "structure_relaxed_by_dft": {"cubic_cell_side_angstrom": 14.724, "positions_angstrom": {"As": [[4.441, 10.092, 6.874], [14.481, 3.359, 4.062], [9.578, 0.402, 8.609], [0.011, 10.346, 3.762], [11.2, 13.073, 13.408], [7.308, 9.47, 11.212], [6.776, 4.131, 12.265], [12.858, 4.498, 7.178], [4.324, 1.964, 5.711], [7.782, 8.222, 6.17], [14.502, 5.238, 12.759], [13.005, 8.244, 1.493]], "Ge": [[9.068, 3.258, 0.724], [6.472, 4.971, 0.727], [1.587, 5.991, 5.744], [5.72, 9.588, 13.998], [0.046, 12.164, 12.564], [1.892, 12.679, 9.607], [10.251, 9.372, 3.717], [11.49, 1.338, 0.748], [14.31, 0.584, 13.677], [1.887, 5.742, 9.24], [4.875, 6.53, 7.249], [11.765, 12.347, 5.449], [4.332, 13.601, 8.132], [10.327, 3.732, 8.938]], "Se": [[12.313, 3.974, 4.923], [3.663, 4.385, 2.709], [5.37, 2.333, 11.373], [3.789, 13.849, 10.439], [9.751, 11.03, 5.311], [6.403, 14.011, 14.689], [8.902, 6.437, 10.538], [13.018, 5.818, 1.255], [5.143, 5.378, 13.525], [2.305, 9.587, 0.505], [14.569, 13.433, 10.542], [6.04, 10.688, 1.348], [2.182, 11.488, 3.506], [1.931, 10.335, 9.981], [5.844, 11.764, 7.873], [6.757, 0.181, 3.581], [8.997, 14.382, 6.354], [6.798, 2.624, 0.748], [10.201, 2.176, 13.662], [12.662, 12.017, 7.615], [12.352, 0.153, 12.326], [3.938, 4.732, 8.502], [11.085, 14.622, 5.308], [7.642, 8.361, 13.331], [8.321, 2.457, 8.774], [1.809, 5.471, 1.923], [13.315, 12.316, 3.659], [13.208, 9.77, 7.214], [3.672, 6.972, 5.259], [10.256, 10.405, 1.566], [0.798, 7.174, 7.682], [12.681, 11.153, 13.071], [3.838, 8.096, 14.303], [13.756, 2.116, 0.671], [14.428, 0.975, 4.509], [12.345, 5.721, 13.726], [10.287, 4.672, 11.175], [10.857, 8.475, 0.411], [6.182, 2.358, 4.193], [5.524, 5.878, 2.696], [5.004, 8.468, 8.59], [5.958, 9.389, 5.101], [0.926, 1.59, 12.023], [0.526, 10.01, 6.091], [10.655, 5.538, 7.452], [6.782, 5.406, 10.205], [1.203, 3.657, 5.979], [9.321, 10.797, 11.425], [8.777, 5.616, 0.606], [1.64, 0.695, 3.2], [11.442, 13.706, 1.024], [12.197, 2.413, 8.343], [9.15, 11.863, 9.37], [13.525, 4.498, 10.67], [0.401, 7.486, 12.152], [5.649, 0.644, 7.238], [3.124, 9.506, 2.757], [7.907, 13.865, 9.798], [7.712, 12.149, 0.608], [7.04, 5.903, 6.535], [2.312, 2.935, 13.363], [2.132, 13.221, 7.301], [0.615, 13.368, 14.545], [4.283, 1.673, 13.324], [1.966, 10.758, 12.292], [8.664, 7.607, 4.01], [2.493, 6.901, 11.242], [5.553, 10.932, 12.05], [5.169, 14.298, 1.942], [3.366, 0.006, 4.63], [12.349, 8.237, 3.852], [10.397, 2.451, 2.528], [0.557, 6.651, 3.685], [0.788, 3.694, 9.655]]}}, "run_times": ["melt and quench on a learned NEP in LAMMPS, and an anneal on PET-MAD-S 1.6, 6 runs (100 atoms): 1,233 to 1,340 s each on 4 vCPUs (AMD EPYC).", "r²SCAN+rVV10 relaxation in VASP, 6 runs (100 atoms): 442 to 1,798 s each on 16 vCPUs (AMD EPYC).", "r²SCAN response to a field in VASP, 4 runs (100 atoms): 1,098 to 2,883 s each on 16 vCPUs (AMD EPYC, Intel Xeon).", "r²SCAN+rVV10 force constants in VASP, 4 runs (100 atoms): 440 to 1,002 s each on 16 vCPUs (AMD EPYC, Intel Xeon).", "r²SCAN+rVV10 elastic constants in VASP, 6 runs (100 atoms): 773 to 1,480 s each on 16 vCPUs (AMD EPYC, Intel Xeon).", "HSE06 levels in VASP, 4 runs (100 atoms): 213 to 289 s each on 16 vCPUs (AMD EPYC).", "r²SCAN optical spectrum in VASP, 4 runs (100 atoms): 428 to 770 s each on 16 vCPUs (AMD EPYC, Intel Xeon)."]}